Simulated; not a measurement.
{"material": "amorphous Ca₀.₈La₀.₂O₀.₉₄N₀.₁ on monolayer MoS₂", "family": "amorphous insulators on monolayer channels", "design": {"channel": "MoS2", "host": "Ca", "guest": "La", "share": 0.2, "nitrogen": 0.1}, "what": "one cell of amorphous Ca₀.₈La₀.₂O₀.₉₄N₀.₁", "formula": "Ca42La10N6O48", "method": "Quenched from the melt with the learned potential PET-MAD, which also gave the vibrations, and relaxed with its cell in r²SCAN (our DFT code). The gap with vibrations is from one snapshot, so its difference from the gap at rest is noisy. A gap is at Γ. It passes over one filled level for every 20 anions, and up to as many empty ones that are spread over fewer than ten atoms. The optical permittivity is from r²SCAN in VASP.", "check_against_measurements": {"summary": "This method failed its check, against 20 barriers for holes by photoemission on MoS₂ and WS₂ of one or more layers. A change of insulator was 1.31 eV off (root mean square), where 0.5 was allowed and predicting no change gives 1.28. The values were 1.0 eV off, and the worst, one each of TiO₂ and ZnO, 2.5 eV. Three changes of channel on silica were 0.95 eV off, against 0.57. Six conduction edges by internal photoemission were from 0.4 eV too low to 1.4 eV too high. These figures are from before hydrogen was tethered to the anions in the melt. The channel's gap, which the barrier for electrons subtracts, is unchecked, as are the density, the permittivity and the bonds.", "properties": {}}, "caveats": ["By our own rule, a cell is partly crystallised if its cations' strongest Bragg peak is over half a perfect crystal's. Glassy ones have 0.15 to 0.4 of it, and some lie between.", "The hybrid's gaps of these glasses can miss those of real films by about 2 eV either way. Silica's is 9.9 eV against a measured 8.9 (Afanas'ev and Stesmans, 2000)."], "quench_ps": 13.8, "partly_crystallised": true, "density_g_cm3": 3.685, "optical_permittivity_zz": 3.845, "gap_ev": {"r2scan": 1.883, "hse06": 2.627, "dielectric_dependent_pbe0": 3.413, "dielectric_dependent_pbe0_with_vibrations": 3.304}, "cations": {"Ca": {"anions_around": 5.214, "median_bond_angstrom": 2.393}, "La": {"anions_around": 5.8, "median_bond_angstrom": 2.45}}, "largest_force_left_ev_angstrom": 0.191, "structure_from_learned_potential": {"lattice_angstrom": [[12.148, 0.0, 0.0], [0.0, 12.148, 0.0], [0.0, 0.0, 12.148]], "sites_fractional": [["Ca", 0.5649, 0.7836, 0.6302], ["O", 0.0503, 0.5263, 0.7156], ["O", 0.7236, 0.3716, 0.6715], ["Ca", 0.1667, 0.4899, 0.5757], ["Ca", 0.1563, 0.5845, 0.0773], ["O", 0.5818, 0.2191, 0.2722], ["O", 0.9005, 0.9695, 0.7493], ["Ca", 0.6748, 0.3512, 0.3792], ["O", 0.8149, 0.6304, 0.059], ["O", 0.1507, 0.6149, 0.4459], ["O", 0.6112, 0.0601, 0.0602], ["O", 0.6571, 0.1275, 0.7945], ["O", 0.7515, 0.7853, 0.2368], ["O", 0.6624, 0.868, 0.7888], ["Ca", 0.4024, 0.3983, 0.6188], ["Ca", 0.1015, 0.366, 0.791], ["Ca", 0.3129, 0.1926, 0.74], ["La", 0.8646, 0.496, 0.7124], ["Ca", 0.1214, 0.7606, 0.3375], ["Ca", 0.7668, 0.9971, 0.8835], ["O", 0.8256, 0.049, 0.2173], ["Ca", 0.5017, 0.3657, 0.1672], ["Ca", 0.397, 0.627, 0.0891], ["Ca", 0.7178, 0.9287, 0.1388], ["La", 0.7823, 0.4437, 0.1064], ["La", 0.0301, 0.1038, 0.7989], ["O", 0.9497, 0.2735, 0.7267], ["Ca", 0.2821, 0.3864, 0.9883], ["N", 0.2353, 0.8859, 0.4392], ["O", 0.5381, 0.4307, 0.4892], ["O", 0.8509, 0.8883, 0.0136], ["O", 0.3877, 0.2323, 0.0656], ["Ca", 0.418, 0.6499, 0.8004], ["Ca", 0.2013, 0.225, 0.5127], ["O", 0.715, 0.1628, 0.5305], ["Ca", 0.1004, 0.9654, 0.5511], ["O", 0.1177, 0.9729, 0.9339], ["N", 0.4109, 0.1864, 0.566], ["O", 0.9385, 0.7248, 0.3607], ["Ca", 0.859, 0.2611, 0.5609], ["Ca", 0.9835, 0.8404, 0.8791], ["O", 0.0434, 0.9055, 0.2146], ["Ca", 0.9101, 0.9715, 0.3555], ["Ca", 0.5137, 0.9717, 0.7649], ["Ca", 0.709, 0.7134, 0.8769], ["Ca", 0.3793, 0.9963, 0.53], ["O", 0.0657, 0.7132, 0.983], ["Ca", 0.6467, 0.6576, 0.1496], ["N", 0.1109, 0.804, 0.6979], ["O", 0.127, 0.3729, 0.4108], ["Ca", 0.7976, 0.2647, 0.8394], ["Ca", 0.741, 0.0008, 0.6259], ["Ca", 0.1767, 0.8502, 0.0789], ["O", 0.1699, 0.2298, 0.8955], ["Ca", 0.5211, 0.5723, 0.3627], ["O", 0.5973, 0.613, 0.74], ["O", 0.8788, 0.6874, 0.7999], ["La", 0.9244, 0.7403, 0.1645], ["La", 0.4609, 0.089, 0.1847], ["O", 0.6307, 0.3222, 0.0245], ["O", 0.5981, 0.6853, 0.4827], ["O", 0.3919, 0.8252, 0.7129], ["O", 0.3298, 0.4635, 0.1537], ["O", 0.0998, 0.1591, 0.1532], ["N", 0.7986, 0.4506, 0.8923], ["O", 0.5603, 0.9652, 0.5823], ["O", 0.3007, 0.9784, 0.1556], ["O", 0.5623, 0.6203, 0.9789], ["La", 0.9323, 0.7676, 0.6339], ["Ca", 0.9981, 0.2592, 0.3075], ["O", 0.3784, 0.0603, 0.8636], ["La", 0.5218, 0.1859, 0.9291], ["Ca", 0.1626, 0.6389, 0.8087], ["Ca", 0.7589, 0.7494, 0.4159], ["O", 0.8842, 0.2984, 0.1583], ["La", 0.9609, 0.5342, 0.397], ["Ca", 0.7309, 0.1881, 0.1497], ["O", 0.4734, 0.3279, 0.7938], ["O", 0.4594, 0.0, 0.3455], ["O", 0.2992, 0.5847, 0.9307], ["O", 0.0908, 0.445, 0.9667], ["O", 0.492, 0.7012, 0.232], ["O", 0.3075, 0.5788, 0.6661], ["O", 0.2248, 0.3356, 0.6554], ["Ca", 0.9646, 0.0328, 0.0895], ["Ca", 0.0214, 0.2806, 0.0336], ["O", 0.9007, 0.1461, 0.9434], ["O", 0.1861, 0.0696, 0.6699], ["Ca", 0.2534, 0.7399, 0.5783], ["N", 0.2445, 0.7164, 0.1916], ["Ca", 0.9441, 0.5724, 0.9389], ["O", 0.0473, 0.1019, 0.4212], ["Ca", 0.2401, 0.1065, 0.0136], ["Ca", 0.1638, 0.0332, 0.2817], ["Ca", 0.2098, 0.5032, 0.2987], ["Ca", 0.2451, 0.9257, 0.7866], ["N", 0.6438, 0.481, 0.2383], ["O", 0.8431, 0.8935, 0.5121], ["O", 0.8368, 0.607, 0.5497], ["O", 0.8649, 0.3636, 0.4117], ["Ca", 0.5623, 0.1152, 0.4432], ["La", 0.6073, 0.4632, 0.8715], ["O", 0.029, 0.5522, 0.2187], ["Ca", 0.6532, 0.5382, 0.5798], ["Ca", 0.5908, 0.2394, 0.6518], ["La", 0.3717, 0.8313, 0.291]]}, "structure_after_r2scan": {"lattice_angstrom": [[12.021, -0.652, -0.144], [-0.652, 12.294, -0.477], [-0.144, -0.477, 12.021]], "sites_fractional": [["Ca", 0.5682, 0.8013, 0.6182], ["O", 0.0143, 0.5244, 0.7232], ["O", 0.6724, 0.3154, 0.5297], ["Ca", 0.1575, 0.4705, 0.6019], ["Ca", 0.095, 0.5756, 0.0887], ["O", 0.5848, 0.2596, 0.2993], ["O", 0.8987, 0.0015, 0.7744], ["Ca", 0.7138, 0.3984, 0.3689], ["O", 0.7499, 0.6186, 0.9894], ["O", 0.1143, 0.6126, 0.468], ["O", 0.5758, 0.0775, 0.1036], ["O", 0.652, 0.146, 0.8302], ["O", 0.7478, 0.7966, 0.2275], ["O", 0.6554, 0.8904, 0.7769], ["Ca", 0.4651, 0.3073, 0.4648], ["Ca", 0.0893, 0.3958, 0.8385], ["Ca", 0.3243, 0.2309, 0.7645], ["La", 0.8472, 0.3947, 0.6299], ["Ca", 0.0912, 0.7497, 0.3317], ["Ca", 0.7617, 0.0204, 0.8998], ["O", 0.7837, 0.0578, 0.2573], ["Ca", 0.5298, 0.3926, 0.1825], ["Ca", 0.3583, 0.6443, 0.078], ["Ca", 0.6338, 0.9285, 0.2101], ["La", 0.8015, 0.4777, 0.1176], ["La", 0.0404, 0.1303, 0.8276], ["O", 0.9336, 0.2663, 0.7499], ["Ca", 0.3086, 0.3901, 0.0121], ["N", 0.2381, 0.8896, 0.4345], ["O", 0.4729, 0.4815, 0.4309], ["O", 0.8364, 0.8895, 0.9898], ["O", 0.3882, 0.2484, 0.1026], ["Ca", 0.4168, 0.6809, 0.789], ["Ca", 0.2323, 0.1898, 0.5457], ["O", 0.8326, 0.0807, 0.5121], ["Ca", 0.0903, 0.9396, 0.5562], ["O", 0.1196, 0.9844, 0.9333], ["N", 0.4201, 0.1804, 0.5981], ["O", 0.9482, 0.6214, 0.2314], ["Ca", 0.982, 0.1901, 0.5738], ["Ca", 0.9734, 0.8544, 0.8479], ["O", 0.015, 0.9001, 0.2123], ["Ca", 0.8958, 0.973, 0.3694], ["Ca", 0.5165, 0.9958, 0.7652], ["Ca", 0.7015, 0.746, 0.8539], ["Ca", 0.4232, 0.0017, 0.5189], ["O", 0.028, 0.714, 0.9692], ["Ca", 0.6195, 0.6705, 0.1157], ["N", 0.1063, 0.8015, 0.6989], ["O", 0.2813, 0.2806, 0.3879], ["Ca", 0.8038, 0.29, 0.8886], ["Ca", 0.775, 0.9677, 0.6358], ["Ca", 0.149, 0.8575, 0.0704], ["O", 0.1546, 0.2658, 0.9544], ["Ca", 0.5231, 0.6234, 0.3342], ["O", 0.5741, 0.6333, 0.7219], ["O", 0.8536, 0.7128, 0.7607], ["La", 0.8871, 0.7625, 0.108], ["La", 0.4441, 0.1254, 0.2298], ["O", 0.6633, 0.3382, 0.0423], ["O", 0.6332, 0.7027, 0.4788], ["O", 0.4001, 0.847, 0.6872], ["O", 0.3934, 0.5003, 0.1688], ["O", 0.085, 0.146, 0.1759], ["N", 0.744, 0.4297, 0.7832], ["O", 0.5992, 0.0121, 0.591], ["O", 0.284, 0.9935, 0.1659], ["O", 0.506, 0.6545, 0.9543], ["La", 0.9569, 0.6889, 0.6061], ["Ca", 0.0955, 0.2526, 0.3352], ["O", 0.3752, 0.0832, 0.8633], ["La", 0.52, 0.1982, 0.9615], ["Ca", 0.1438, 0.6519, 0.82], ["Ca", 0.784, 0.6896, 0.3679], ["O", 0.8523, 0.3516, 0.2448], ["La", 0.988, 0.4847, 0.3608], ["Ca", 0.7367, 0.1994, 0.1611], ["O", 0.4435, 0.3513, 0.8814], ["O", 0.5167, 0.0028, 0.3454], ["O", 0.2187, 0.5374, 0.9538], ["O", 0.9545, 0.4356, 0.9855], ["O", 0.4944, 0.7575, 0.2078], ["O", 0.2682, 0.6083, 0.693], ["O", 0.1827, 0.3158, 0.6865], ["Ca", 0.9293, 0.0351, 0.117], ["Ca", 0.0193, 0.298, 0.0901], ["O", 0.8698, 0.1656, 0.0122], ["O", 0.1577, 0.0764, 0.6875], ["Ca", 0.2479, 0.7438, 0.5799], ["N", 0.2146, 0.7299, 0.1782], ["Ca", 0.8871, 0.5684, 0.8652], ["O", 0.0709, 0.0947, 0.4407], ["Ca", 0.2253, 0.1228, 0.0444], ["Ca", 0.1533, 0.0178, 0.2954], ["Ca", 0.2955, 0.4482, 0.3152], ["Ca", 0.2406, 0.9521, 0.784], ["N", 0.6682, 0.5375, 0.2419], ["O", 0.9308, 0.8227, 0.4691], ["O", 0.8255, 0.5338, 0.4879], ["O", 0.0139, 0.3491, 0.488], ["Ca", 0.6769, 0.1166, 0.4245], ["La", 0.5898, 0.4929, 0.8679], ["O", 0.1165, 0.4141, 0.2341], ["Ca", 0.6243, 0.5485, 0.5655], ["Ca", 0.6043, 0.2088, 0.663], ["La", 0.3515, 0.851, 0.2759]]}, "run_times": ["r²SCAN and HSE06 on the channel in our DFT code, 2 runs (3 to 12 atoms): 8 to 30 s each on 16 vCPUs (AMD EPYC, Intel Xeon).", "melt, quench and vibrations of the glass with PET-MAD, 6 runs (106 atoms): 1,030 to 1,549 s each on 4 vCPUs (AMD EPYC, Intel Xeon).", "r²SCAN relaxation of the glass in our DFT code, 6 runs (106 atoms): 311 to 874 s each on 16 vCPUs (AMD EPYC, Intel Xeon).", "levels of the glass in our DFT code, once with HSE06 and twice with dielectric-dependent PBE0, 6 runs (106 atoms): 339 to 764 s each on 16 vCPUs (AMD EPYC, Intel Xeon).", "melt and quench of the film with PET-MAD, 16 runs (135 atoms): 1,023 to 1,934 s each on 4 vCPUs (Intel Xeon).", "relaxation of the sheet on the film with PET-MAD and D3, 16 runs (171 atoms): 200 to 476 s each on 4 vCPUs (AMD EPYC, Intel Xeon).", "r²SCAN+rVV10 relaxation of the stack in our DFT code, 15 runs (171 atoms): 85 to 183 s each on 16 vCPUs (AMD EPYC, Intel Xeon).", "r²SCAN+rVV10 relaxation of the stack in our DFT code, with no result as it stopped with an error, 2 runs: 82 to 107 s each on 16 vCPUs (AMD EPYC)."]}